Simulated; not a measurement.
{"formula": "MnRh3Zn4", "space_group": "P4/mmm", "property": "Bader charges", "method": {"name": "r²SCAN, with Bader's analysis of the density", "program": "our DFT code", "known_error": "In our tests on over 100 crystals, our DFT code's and VASP's mean charges of an element differed by 0.01 e in the median, and by about 0.3 e at most, in perchlorates, where our DFT code's match a calculation with all the electrons."}, "notes": ["Sites are numbered by element in the order of the structure's list, and are given only where an element's atoms differ by 0.05 e or more.", "A Bader charge is not an oxidation state: in a salt it's usually smaller, and in an alloy it also counts how the atoms share the space.", "Our own script averages the atoms' charges, and gives any maximum of the density on a bond between two like atoms of a non-metal or metalloid to those atoms.", "Electrons between the atoms, as in an electride, count as an atom's unless the density has a maximum there.", "The remaining notes are on the crystal's structure and ground state.", "r²SCAN can give a metal moments that are too large, or that the real one lacks, and can choose the wrong order."], "caution": "The crystal's structure or ground state is in some doubt; see the notes after the results.", "structure": {"cell": {"a": 3.062, "c": 11.56}, "sites": [["Mn", "1a", 0, 0, 0], ["Rh", "1b", 0, 0, 0.5], ["Rh", "2g", 0, 0, 0.2443], ["Zn", "2h", 0.5, 0.5, 0.1308], ["Zn", "2h", 0.5, 0.5, 0.3756]], "relaxed_in": "r²SCAN", "starting_structure": "a calculated one from the Alexandria database"}, "values": {"mean_charges_e": {"Mn": 0.55, "Rh": -0.55, "Zn": 0.27}, "charges_of_unlike_sites_e": {"Rh1": -0.5, "Rh2": -0.57, "Zn1": 0.09, "Zn2": 0.45}, "mean_basin_volumes_Å3": {"Mn": 12.4, "Rh": 16.6, "Zn": 11.5}}, "ground_state": {"method": "r²SCAN", "program": "our DFT code", "energy_above_hull_meV_per_atom": 52, "magnetic_order": "ferromagnetic", "kind_of_order_is_decided_in_this_method": false}, "notes_on_the_results": {"notes": ["The remaining notes are on the crystal's structure and ground state.", "The magnetic order is undecided, since the lowest states are too close to rank with confidence."]}, "run_times": {"this_property": ["Our DFT code, r²SCAN single point with Bader charges (8 atoms, 1,024 k-points, spin-polarised): 83 s on 4 vCPUs (AMD EPYC)."]}}